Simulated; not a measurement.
{"formula": "Rb2KInF6", "space_group": "P2_1/c", "property": "band gap under pressure", "method": {"name": "r²SCAN, from cells of slightly less and more volume with the shape and atoms relaxed, at 0 K", "program": "dft", "known_error": "In our tests of r²SCAN on nine mostly stiff crystals without moments, the gap's dE/d ln V was on average 1.0 eV from the measured one and its dE/dP 7 meV per GPa, though a soft crystal's error per GPa can be many times that."}, "notes": ["The remaining notes are on the crystal's structure and ground state.", "The gap of a halide in r²SCAN is typically 25 to 35% too narrow, by our tests."], "structure": {"cell": {"a": 6.389, "b": 6.48, "c": 11.075, "beta": 125.08}, "sites": [["Rb", "4e", 0.259, 0.0378, 0.75], ["K", "2a", 0, 0, 0], ["In", "2d", 0.5, 0, 0.5], ["F", "4e", 0.2035, 0.0247, 0.2772], ["F", "4e", 0.2754, 0.6875, 0.0354], ["F", "4e", 0.3599, 0.2404, 0.0432]], "relaxed_in": "r²SCAN", "starting_structure": "a measured one from the Crystallography Open Database"}, "values": {"gap_slope_with_pressure_meV_per_GPa": 82.5, "gap_slope_with_log_volume_eV": -3.08, "least_direct_gap_slope_with_log_volume_eV": -3.99, "hydrostatic_bulk_modulus_GPa": 37.3}, "ground_state": {"method": "r²SCAN", "program": "dft", "energy_above_hull_meV_per_atom": 0, "band_gap_eV": 6.37, "magnetic_order": "none"}, "notes_on_the_results": {"notes": ["With 2% less and more volume (steps of 0.02 in ln V), and the shape and atoms relaxed, the pressure changes by +0.79 and −0.71 GPa, which is a bulk modulus of 37.3 GPa. Each 1% of volume changes a by 0.30%, b by 0.39% and c by 0.30%, and the angles too.", "The r²SCAN gap changes by +62 meV when squeezed and by −61 meV when stretched, so dE/d ln V is −3.08 eV and dE/dP is 82.5 meV per GPa.", "The least direct gap changes by +81 meV when squeezed and by −79 meV when stretched, so its dE/d ln V is −3.99 eV and its dE/dP is 106.9 meV per GPa."]}, "run_times": {"this_property": ["r²SCAN relaxation in a fixed cell, 9 runs (20 atoms, 96 k-points): from 15 s (3 steps) to 25 s (4 steps) on 16 vCPUs (AMD EPYC), summing to 2.8 min.", "r²SCAN single point with band energies, 3 runs (20 atoms, 24 k-points, bands at 50 k-points): 10 to 14 s each on 16 vCPUs (AMD EPYC), summing to 35 s.", "Together these used 55 vCPU-minutes."]}}